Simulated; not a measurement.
{"material": "Y2Ir3Ge5", "space_group": "Ibam (72)", "method": "Plane-wave PAW DFT in our DFT code, on a perfect, fully ordered crystal, which may really be disordered, or stable only at another pressure or temperature. The main method, r²SCAN, relaxed it at 0 K within its space group, and searched its primitive cell for a lower electronic or magnetic state. Its Fermi surface is in r²SCAN, PBEsol, LAK (the meta-GGA of Lebeda, Aschebrock and Kümmel), HSE06 and r²SCAN with spin–orbit coupling, all from that structure and any moments, with no further search. Spin–orbit coupling is left out unless it's named. The interpolated bands were cut into sheets at a row of energies, for a thermal mean at 295 K, and Chambers's formula was summed over the electrons' semiclassical orbits on them, without magnetic breakdown. Except in any section on phonons, the scattering isn't calculated. Every state is assumed to have either the same mean free path λ or the same relaxation time, whose size then cancels from the weak-field Hall coefficient. In r²SCAN, PBEsol, LAK, HSE06 and r²SCAN with spin–orbit coupling the sheets are the program's coarser ones, since the run with the usual ones failed. The Hall tensors for assumed scattering in r²SCAN, PBEsol, LAK, HSE06 and r²SCAN with spin–orbit coupling, at 295 K, and any bands' parts of them, come instead from further runs, in which our own code summed the weak-field limit of Chambers's formula over the sheets' triangles, with no orbits. Those sheets were cut at the usual accuracy, though in LAK, HSE06 and r²SCAN with spin–orbit coupling without the program's optional refinement.", "definitions": "The Hall tensor R is that of E = (R B) × J, and is negative for electrons. Its mean is a third of its trace. The Hall density is 1/|eR|, from that mean, and counts the carriers only for a single round pocket. ρλ is the resistivity times an equal path, and its mean is that of the mean conductivity. The Hall mobility is the size of the mean R over the mean resistivity, so in an anisotropic metal it mixes directions. It's left out where the anisotropy is extreme, or puts it above the mobility for every choice of axes. The ballistic conductance is per area of the named plane. x lies along a, y in the plane of a and b, and z at right angles to both.", "tests": "Our tests, as shares of a Hall tensor's largest component (or of 0.5e-10 m³/C, if that is more), for assumed scattering: in the main method, finer meshes and sheets moved about 4,000 metals' tensors at 0 K by a median 0.3%, about one in 100 by over 10%, and the worst by 56%. Our own sum over the triangles stands in for the orbits where the usual sheets failed, where ρλ differs over tenfold between directions, or where the tensors at 0 and 295 K lie very far apart. In PBEsol, VASP with BoltzTraP2 repeated 131 cells of up to 8 atoms within a median 2.5% for equal paths and 5% for equal times, though a tenth were over about 20% off, and the worst 73%. The finer settings moved the mean transverse magnetoresistance at 100 T nm by a median 0.3% of itself and up to 20%, where it's over 0.001%. HSE06's k-mesh is twice as coarse as the others', and neither it nor the phonons' meshes were tested.", "lab_check": "Our Hall coefficients missed their lab check, which was fixed beforehand for equal paths. In 15 nonmagnetic compounds at room temperature, two of them silicides and none an aluminide, the main method's differed from the measured ones by a median 59%, with one sign wrong, and 5 of 14 elements' signs were wrong too. For equal times the compounds' differed by 57%, with no sign wrong. With the phonons' own scattering they differed by 39%, with no sign wrong, in the 14 that gave a value. Most of the measurements are of films or were read off figures, and three doubtful ones were left out. Other studies of three of our worst misses, which we looked for only afterwards, differ from those used by up to tenfold and lie nearer to ours, so these figures may overstate our errors up to twofold.", "doubts": ["Some of these results are doubtful; see the notes after them."], "with_the_phonons'_scattering": "Its phonons weren't calculated, so its stability is unchecked too.", "Hall_coefficient_at_295_K_for_assumed_scattering_1e-10_m3_C": {"r²SCAN": {"equal_mean_free_paths": {"field along a": 2.63, "field along b": 0.06, "field along c": 8.45, "mean": 3.71}, "equal_relaxation_times": {"field along a": 5.12, "field along b": -0.14, "field along c": 14.5, "mean": 6.51}}, "PBEsol": {"equal_mean_free_paths": {"field along a": 3.54, "field along b": -0.583, "field along c": 8.42, "mean": 3.79}, "equal_relaxation_times": {"field along a": 5.86, "field along b": -0.49, "field along c": 13.9, "mean": 6.42}}, "LAK": {"equal_mean_free_paths": {"field along a": 3.05, "field along b": -1.32, "field along c": 8.47, "mean": 3.4}, "equal_relaxation_times": {"field along a": 4.85, "field along b": -0.582, "field along c": 14.7, "mean": 6.33}}, "HSE06": {"equal_mean_free_paths": {"field along a": 1.25, "field along b": -0.527, "field along c": 9.57, "mean": 3.43}, "equal_relaxation_times": {"field along a": 2.5, "field along b": -0.657, "field along c": 14.3, "mean": 5.38}}, "r²SCAN with spin–orbit coupling": {"equal_mean_free_paths": {"field along a": 2.57, "field along b": -1.03, "field along c": 9.34, "mean": 3.63}, "equal_relaxation_times": {"field along a": 5.34, "field along b": 0.113, "field along c": 18.9, "mean": 8.12}}}, "its_mean_for_equal_paths": {"sign": "All 5 methods with a value have it positive, though they share that assumption.", "range_across_methods_1e-10_m3_C": 0.39, "as_percent_of_their_mean_size": 11.0}, "from_that_mean": {"r²SCAN": {"sign": "as of holes", "Hall_density_1e22_per_cm3": 1.68, "Hall_density_per_atom": 0.302, "Hall_mobility_for_each_nm_of_path_cm2_V_s": 1.23}, "PBEsol": {"sign": "as of holes", "Hall_density_1e22_per_cm3": 1.65, "Hall_density_per_atom": 0.295, "Hall_mobility_for_each_nm_of_path_cm2_V_s": 1.28}, "LAK": {"sign": "as of holes", "Hall_density_1e22_per_cm3": 1.84, "Hall_density_per_atom": 0.329, "Hall_mobility_for_each_nm_of_path_cm2_V_s": 1.12}, "HSE06": {"sign": "as of holes", "Hall_density_1e22_per_cm3": 1.82, "Hall_density_per_atom": 0.326, "Hall_mobility_for_each_nm_of_path_cm2_V_s": 1.15}, "r²SCAN with spin–orbit coupling": {"sign": "as of holes", "Hall_density_1e22_per_cm3": 1.72, "Hall_density_per_atom": 0.309, "Hall_mobility_for_each_nm_of_path_cm2_V_s": 0.977}}, "by_band_in_r²SCAN_for_equal_paths": {"about": "The bands near the Fermi level, upwards in energy, but for those with next to no part. Two that a screw axis sticks together on a face of the zone count as one.", "bands": [{"percent_of_the_conductivity": 4.8, "part_of_the_mean_Hall_coefficient_1e-10_m3_C": 3.15}, {"percent_of_the_conductivity": 47.0, "part_of_the_mean_Hall_coefficient_1e-10_m3_C": 10.0}, {"percent_of_the_conductivity": 39.9, "part_of_the_mean_Hall_coefficient_1e-10_m3_C": -6.29}, {"percent_of_the_conductivity": 8.3, "part_of_the_mean_Hall_coefficient_1e-10_m3_C": -3.16}]}, "magnetoresistance": {"about": "The rise of the resistivity in a field, in % and to no finer than 0.001, for equal paths. It depends only on the field times the path. A mean is over fields and currents along x, y and z. These values have no lab check.", "transverse_mean": {"r²SCAN": {"100 T nm": 4.2, "1000 T nm": 88.0}, "PBEsol": {"100 T nm": 4.3, "1000 T nm": 89.0}, "LAK": {"100 T nm": 4.2, "1000 T nm": 90.0}, "HSE06": {"100 T nm": 4.0, "1000 T nm": 85.0}, "r²SCAN with spin–orbit coupling": {"100 T nm": 3.4, "1000 T nm": 83.0}}, "longitudinal_mean": {"r²SCAN": {"100 T nm": 2.0, "1000 T nm": 25.0}, "PBEsol": {"100 T nm": 2.1, "1000 T nm": 27.0}, "LAK": {"100 T nm": 2.0, "1000 T nm": 25.0}, "HSE06": {"100 T nm": 1.9, "1000 T nm": 23.0}, "r²SCAN with spin–orbit coupling": {"100 T nm": 1.4, "1000 T nm": 23.0}}, "in_r²SCAN_at_100_T_nm": {"field along x": {"current along x": 1.7, "current along y": 5.8, "current along z": 4.7}, "field along y": {"current along x": 3.1, "current along y": 2.1, "current along z": 4.0}, "field along z": {"current along x": 3.1, "current along y": 4.7, "current along z": 2.3}}}, "Fermi_surface": {"r²SCAN": {"rho_lambda_1e-16_ohm_m2": {"along a": 32.9, "along b": 28.1, "along c": 30.1, "mean": 30.3}, "mean_speed_1e5_m_s": 4.0, "ballistic_conductance_1e15_S_m2": {"(001)": 0.247, "(100)": 0.226, "(010)": 0.25, "(110)": 0.249, "(101)": 0.243, "(011)": 0.251, "(111)": 0.249}}, "PBEsol": {"rho_lambda_1e-16_ohm_m2": {"along a": 31.8, "along b": 28.0, "along c": 29.1, "mean": 29.6}, "mean_speed_1e5_m_s": 3.71, "ballistic_conductance_1e15_S_m2": {"(001)": 0.255, "(100)": 0.232, "(010)": 0.253, "(110)": 0.256, "(101)": 0.251, "(011)": 0.258, "(111)": 0.255}}, "LAK": {"rho_lambda_1e-16_ohm_m2": {"along a": 33.7, "along b": 27.9, "along c": 30.2, "mean": 30.4}, "mean_speed_1e5_m_s": 4.09, "ballistic_conductance_1e15_S_m2": {"(001)": 0.245, "(100)": 0.222, "(010)": 0.25, "(110)": 0.247, "(101)": 0.24, "(011)": 0.251, "(111)": 0.248}}, "HSE06": {"rho_lambda_1e-16_ohm_m2": {"along a": 33.5, "along b": 26.7, "along c": 30.4, "mean": 29.9}, "mean_speed_1e5_m_s": 4.62, "ballistic_conductance_1e15_S_m2": {"(001)": 0.246, "(100)": 0.221, "(010)": 0.259, "(110)": 0.254, "(101)": 0.242, "(011)": 0.252, "(111)": 0.25}}, "r²SCAN with spin–orbit coupling": {"rho_lambda_1e-16_ohm_m2": {"along a": 35.6, "along b": 37.0, "along c": 38.9, "mean": 37.1}, "mean_speed_1e5_m_s": 3.29, "ballistic_conductance_1e15_S_m2": {"(001)": 0.193, "(100)": 0.199, "(010)": 0.192, "(110)": 0.208, "(101)": 0.196, "(011)": 0.198, "(111)": 0.201}}}, "at_0_K": {"Hall_coefficient_1e-10_m3_C": {"r²SCAN": {"equal_mean_free_paths": {"field along a": 0.856, "field along b": -1.7, "field along c": 7.95, "mean": 2.37}, "equal_relaxation_times": {"field along a": 5.92, "field along b": -0.358, "field along c": 15.4, "mean": 6.98}}}, "largest_change_of_a_component_with_finer_meshes_and_sheets_in_r²SCAN": {"equal_mean_free_paths": {"1e-10_m3_C": 0.008, "percent_of_the_largest_component": 0.1}, "equal_relaxation_times": {"1e-10_m3_C": 0.015, "percent_of_the_largest_component": 0.1}}}, "copper_calculated_likewise": {"Hall_coefficient_at_295_K_1e-10_m3_C": {"with_the_phonons'_scattering": {"r²SCAN": -0.399, "PBEsol": -0.389, "RPBE": -0.477}, "equal_mean_free_paths": {"r²SCAN": -0.357, "PBEsol": -0.358, "LAK": -0.35, "HSE06": -0.375}, "equal_relaxation_times": {"r²SCAN": -0.452, "PBEsol": -0.453, "LAK": -0.444, "HSE06": -0.472}}, "transverse_magnetoresistance_at_100_T_nm_percent": {"r²SCAN": 0.027, "PBEsol": 0.027, "LAK": 0.027, "HSE06": 0.028}}, "structure_in_r²SCAN": {"conventional_cell": {"lengths_A": [10.2041, 11.7054, 6.0094], "angles_deg": [90.0, 90.0, 90.0]}, "primitive_vectors_A": [[-5.1021, 5.8527, 3.0047], [5.1021, -5.8527, 3.0047], [5.1021, 5.8527, -3.0047]], "fractional_sites": [["Y", 0.3663, 0.2254, 0.5917], ["Y", 0.6337, 0.7746, 0.4083], ["Y", 0.8663, 0.2746, 0.1409], ["Y", 0.1337, 0.7254, 0.8591], ["Ir", 0.25, 0.25, 0.0], ["Ir", 0.75, 0.75, 0.0], ["Ir", 0.6419, 0.1117, 0.7536], ["Ir", 0.3581, 0.8883, 0.2464], ["Ir", 0.1419, 0.3883, 0.5302], ["Ir", 0.8581, 0.6117, 0.4698], ["Ge", 0.25, 0.75, 0.5], ["Ge", 0.75, 0.25, 0.5], ["Ge", 0.474, 0.25, 0.224], ["Ge", 0.026, 0.25, 0.776], ["Ge", 0.526, 0.75, 0.776], ["Ge", 0.974, 0.75, 0.224], ["Ge", 0.0986, 0.1612, 0.2598], ["Ge", 0.9014, 0.8388, 0.7402], ["Ge", 0.5986, 0.3388, 0.9373], ["Ge", 0.4014, 0.6612, 0.0627]]}, "notes_on_the_results": {"doubts": ["In HSE06 the program warned of a possible lower state, with a gap or unpaired spins, though true metals can get that warning too. None was searched for.", "For a field along at least one axis, the Hall coefficient's sign depends on the scattering.", "In r²SCAN its bands' parts of the mean Hall coefficient for equal paths nearly cancel, so unequal scattering could change even its sign."]}, "run_times": ["relaxation of the crystal in our DFT code, with no result as it ran out of memory: 2,668 s on 32 vCPUs (AMD EPYC 9755).", "relaxation of the crystal in our DFT code, with no result as it ran out of memory: 1,739 s on 60 vCPUs (Intel Xeon).", "r²SCAN relaxation of the crystal, with a search for lower electronic states, in our DFT code (20 atoms): 245 s on 32 vCPUs (AMD EPYC).", "r²SCAN Fermi sheets at 295 K, with their orbits in a magnetic field, in our DFT code, in which at least one calculation stopped for want of memory: 584 s on 16 vCPUs (Intel Xeon).", "r²SCAN Fermi sheets at 295 K, with their orbits in a magnetic field, in our DFT code (20 atoms): 232 s on 16 vCPUs (Intel Xeon).", "r²SCAN Fermi sheets at 0 K, with their orbits in a magnetic field, in our DFT code, 2 runs (20 atoms): 313 to 314 s each on 16 vCPUs (AMD EPYC, Intel Xeon).", "PBEsol Fermi sheets at 295 K, with their orbits in a magnetic field, in our DFT code, in which at least one calculation stopped for want of memory: 353 s on 16 vCPUs (AMD EPYC).", "PBEsol Fermi sheets at 295 K, with their orbits in a magnetic field, in our DFT code (20 atoms): 209 s on 16 vCPUs (AMD EPYC 9755).", "LAK Fermi sheets at 295 K, with their orbits in a magnetic field, in our DFT code, in which at least one calculation stopped for want of memory: 299 s on 16 vCPUs (AMD EPYC).", "LAK Fermi sheets at 295 K, with their orbits in a magnetic field, in our DFT code (20 atoms): 260 s on 16 vCPUs (Intel Xeon).", "HSE06 Fermi sheets at 295 K, with their orbits in a magnetic field, in our DFT code, in which at least one calculation stopped for want of memory: 935 s on 16 vCPUs (AMD EPYC).", "HSE06 Fermi sheets at 295 K, with their orbits in a magnetic field, in our DFT code (20 atoms): 516 s on 16 vCPUs (Intel Xeon).", "r²SCAN with spin–orbit coupling Fermi sheets at 295 K, with their orbits in a magnetic field, in our DFT code, in which at least one calculation stopped for want of memory, 2 runs: 626 to 959 s each on 16 vCPUs (Intel Xeon).", "r²SCAN with spin–orbit coupling Fermi sheets at 295 K, with their orbits in a magnetic field, in our DFT code (20 atoms): 227 s on 32 vCPUs (Intel Xeon).", "r²SCAN Fermi sheets at 295 K, for the sum over their triangles, in our DFT code (20 atoms): 881 s on 16 vCPUs (AMD EPYC).", "PBEsol Fermi sheets at 295 K, for the sum over their triangles, in our DFT code, 2 runs (20 atoms): 202 to 1,381 s each on 16 vCPUs (AMD EPYC, Intel Xeon).", "LAK Fermi sheets at 295 K, for the sum over their triangles, in our DFT code (20 atoms): 142 s on 16 vCPUs (AMD EPYC).", "HSE06 Fermi sheets at 295 K, for the sum over their triangles, in our DFT code (20 atoms): 337 s on 16 vCPUs (AMD EPYC).", "r²SCAN with spin–orbit coupling Fermi sheets at 295 K, for the sum over their triangles, in our DFT code, in which at least one calculation stopped for want of memory: 253 s on 16 vCPUs (AMD EPYC).", "r²SCAN with spin–orbit coupling Fermi sheets at 295 K, for the sum over their triangles, in our DFT code (20 atoms): 370 s on 32 vCPUs (AMD EPYC)."]}